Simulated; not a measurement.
{"formula": "Be(OH)2", "space_group": "P4_12_12", "property": "band gap", "method": {"name": "HSE06, without phonons or spin–orbit coupling, but for the values that name the coupling", "program": "dft"}, "notes": ["The remaining notes are on the crystal's structure and ground state.", "A real form can lie above another if it is made at high pressure or temperature. DFT can also misrank two forms, as r²SCAN puts rutile above anatase, and hcp Co above bcc."], "values": {"band_gap_eV": 7.47, "gap_type": "direct", "valence_top_at": "Γ", "conduction_bottom_at": "Γ", "least_direct_gap_eV": 7.47, "band_gap_with_spin_orbit_eV": 7.47}, "structure": {"cell": {"a": 4.786, "c": 5.878}, "sites": [["Be", "4a", 0.1694, 0.1694, 0], ["O", "8b", 0.1665, 0.7742, 0.478], ["H", "8b", 0.0821, 0.7432, 0.932]], "relaxed_in": "r²SCAN", "starting_structure": "a calculated one from the Materials Project"}, "ground_state": {"method": "r²SCAN", "program": "dft", "energy_above_hull_meV_per_atom": 15, "band_gap_eV": 6.21, "magnetic_order": "none"}, "notes_on_the_results": {"notes": ["Spin–orbit coupling doesn't change the gap in r²SCAN on this structure, and so is taken not to change HSE06's.", "The remaining notes are on the crystal's structure and ground state.", "The crystal's relaxation began in space group P2_12_12_1 with 20 atoms in the primitive cell, and ended within 0.03 Å of the higher symmetry of space group P4_12_12.", "The crystal lies 15 meV per atom above another structure of this formula, a measured one (COD 9014803) in space group P2_12_12_1."], "on_the_method": {"known_error": "In our tests on 19 crystals other than halides to which it gave over 6 eV, HSE06 missed the measured gap, mostly an edge of absorption, by 0.65 eV on average, and was usually too narrow."}}, "run_times": {"this_property": ["HSE06 single point with band energies (20 atoms, 54 k-points, bands at 5 k-points): 18 s on 16 vCPUs (Intel Xeon).", "r²SCAN+SOC single point with band energies (20 atoms, 64 k-points, with a search for the band edges over many further k-points): 15 s on 16 vCPUs (Intel Xeon).", "Together these used 8.8 vCPU-minutes.", "Of these, the runs added for a study of the band edges with spin–orbit coupling (methods run: r²SCAN+SOC) used 4.0 vCPU-minutes.", "A calculation may also rest on runs that weren't added for it."]}}